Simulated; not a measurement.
{"formula": "SnB2S4", "space_group": "Cccm", "property": "Seebeck coefficient against doping and temperature", "of": {"carriers": "holes"}, "method": {"name": "Boltzmann equation at a constant relaxation time, on HSE06's bands with spin–orbit coupling, as our own script fitted them to its levels and r²SCAN's", "program": "The DFT code and BoltzTraP2 26.3.1", "known_error": "In our only tests with gaps over 1 eV in r²SCAN, on three oxides and TiCoSb, whose gaps reach 2.2 eV, it fell short of all 14 measured coefficients, typically by a third. Our checks add no k-points between the lines that a note describes, so a value can occasionally be off by several times what they show, above all where many bands cross near an edge, as in a supercell."}, "notes": ["Each mass is that of one parabolic band with as many holes and the same conductivity or Seebeck coefficient.", "The values without an axis are for grains of all orientations side by side.", "While one sign of carrier conducts, the coefficient depends on how the relaxation time changes with energy, and not on its length. The second set of values has scattering in proportion to the density of states, which in doped crystals missed measurements by more, nearly always falling short, and sometimes had the wrong sign.", "The highest power factor is sought among the dopings of 10¹⁷ to 10²¹ per cm³ that give the coefficient the carriers' own sign, and leave the Fermi level within 0.5 eV of the gap.", "Doping only moves the Fermi level in the static crystal's bands, which is crude at 10²¹ per cm³. Phonon drag and polarons are left out, and whether the crystal can be so doped or so heated isn't calculated.", "The remaining notes are on the crystal's structure and ground state.", "The gap in r²SCAN is typically 20 to 30% too narrow, by our tests."], "values": {"net_doping_per_cm3": [1e+18, 1e+19, 1e+20, 1e+21], "seebeck_coefficient_microvolt_per_K": {"300 K": [568, 370, 177, 40], "600 K": [640, 442, 246, 78], "900 K": [683, 485, 288, 106]}, "seebeck_coefficient_with_scattering_by_density_of_states_microvolt_per_K": {"300 K": [544, 346, 155, 13], "600 K": [610, 412, 216, 38], "900 K": [647, 448, 251, 63]}, "seebeck_coefficient_by_axis_microvolt_per_K": {"a": {"300 K": [558, 360, 167, 33], "600 K": [627, 429, 233, 66], "900 K": [670, 471, 274, 94]}, "b": {"300 K": [null, null, null, 59], "600 K": [674, 476, 279, 103], "900 K": [719, 520, 323, 135]}, "c": {"300 K": [571, 373, 180, 41], "600 K": [643, 445, 248, 79], "900 K": [685, 487, 290, 107]}}, "conductivity_over_relaxation_time_1e18_per_ohm_m_s": {"300 K": [0.043, 0.43, 4.2, 33], "600 K": [0.039, 0.39, 3.8, 32], "900 K": [0.035, 0.35, 3.4, 29]}, "conductivity_over_relaxation_time_by_axis_1e18_per_ohm_m_s": {"a": {"300 K": [0.055, 0.55, 5.2, 34], "600 K": [0.046, 0.46, 4.4, 32], "900 K": [0.039, 0.39, 3.7, 28]}, "b": {"300 K": [null, null, null, 12], "600 K": [0.011, 0.11, 1.1, 12], "900 K": [0.011, 0.11, 1.1, 12]}, "c": {"300 K": [0.065, 0.65, 6.5, 54], "600 K": [0.061, 0.61, 6.0, 51], "900 K": [0.056, 0.56, 5.5, 46]}}, "fermi_level_below_the_valence_band_top_eV": {"300 K": [-0.11, -0.05, 0.02, 0.2], "600 K": [-0.27, -0.15, -0.02, 0.19], "900 K": [-0.45, -0.27, -0.09, 0.17]}, "conductivity_mass_in_electron_masses": {"300 K": [0.65, 0.65, 0.67, 0.84], "600 K": [0.72, 0.72, 0.73, 0.89], "900 K": [0.8, 0.8, 0.82, 0.98]}, "seebeck_mass_in_electron_masses": {"300 K": [1.8, 1.8, 1.7, 1.4], "600 K": [1.6, 1.6, 1.5, 1.3], "900 K": [1.4, 1.4, 1.4, 1.3]}, "highest_power_factor_over_relaxation_time_1e10_W_per_m_K2_s": {"300 K": 13, "600 K": 27, "900 K": 39}, "doping_at_that_power_factor_per_cm3": {"300 K": 1e+20, "600 K": 3e+20, "900 K": 4e+20}, "seebeck_coefficient_at_that_power_factor_microvolt_per_K": {"300 K": 161, "600 K": 165, "900 K": 171}, "gap_of_these_bands_eV": 2.32}, "structure": {"cell": {"a": 5.167, "b": 10.068, "c": 10.076}, "sites": [["Sn", "4a", 0, 0, 0.25], ["B", "8l", 0.0004, 0.2542, 0], ["S", "8k", 0.25, 0.25, 0.1428], ["S", "8l", 0.2439, 0.8923, 0]], "relaxed_in": "r²SCAN", "starting_structure": "a calculated one, made by putting other elements into a structure from the Materials Project or the Crystallography Open Database and relaxing it with the learned potential PET-OMat"}, "ground_state": {"method": "r²SCAN", "program": "dft", "energy_above_hull_meV_per_atom": 47, "magnetic_order": "none"}, "notes_on_the_results": {"notes": ["The bands are r²SCAN's, corrected by a fit to HSE06's own levels at 41 k-points. Near the edges the fit misses a point that is left out of it by about 4 meV, on average.", "The bands have a gap of 2.32 eV, against a gap of 1.85 eV in r²SCAN with spin–orbit coupling.", "Within 0.3 eV of their top, the valence bands have maxima at a point near k = (0.39, 0.27, 0) (2 valleys) and at the zone-boundary point k = (0, 1, 0) (one valley, 0.14 eV lower). Here k is in the reciprocal axes of the conventional cell. Valleys with a barrier of under 15 meV between them count as one. Where two bands cross, the interpolation can make the crossing look like a valley.", "The sums count the calculated bands' states within 1.2 eV of the band edges, with BoltzTraP2's limit on the Fermi function's argument (fd._FD_XMAX) set to 60. For the second set, our script finds the mean squared velocity at each energy in bins of 0.005 meV, on up to eight randomly shifted k-meshes.", "BoltzTraP2 interpolated the bands from 863 k-points that symmetry leaves distinct, and misses further points near the edges by about 1 meV. The crystal's lattice planes lie up to 10.1 Å apart, so each k-point near a band edge was put on a line of 12 across the zone, at right angles to those planes. As a check, the sums were repeated with lines of half as many, and with a Fourier series that is smoother from one line to the next, each time with other random shifts. That changes the given tables of Seebeck coefficients and conductivities by 4% or less, with a coefficient's size taken as at least 86 μV/K and at most 500. Any that it changes by over 5%, or doesn't give, is null, as is an axis's coefficient wherever its conductivity is. So is any mass or power factor that rests on one, or itself changes by over 10%, or whose best doping isn't settled.", "The remaining notes are on the crystal's structure and ground state.", "Another structure of this formula, one built by analogy with a form of SrB₂S₄, in space group P2_1/c, lies 27 meV per atom below the crystal."]}, "run_times": {"this_property": ["r²SCAN+SOC single point with band energies, 7 runs (14 atoms, 48 k-points): from 7 s (bands at 9 k-points) to 45 s (bands at 147 k-points) on 16 vCPUs (AMD EPYC), summing to 2.3 min.", "Gaussian-process model of a hybrid's correction to the bands, 3 runs: 1 to 2 s each on 4 vCPUs (Intel Xeon), summing to 4 s.", "HSE06+SOC single point with band energies, 2 runs (14 atoms, 24 k-points, light settings): 69 s (bands at 18 k-points) and 70 s (bands at 12 k-points) on 16 vCPUs (AMD EPYC).", "r²SCAN+SOC single point with band energies, 4 runs (14 atoms, 48 k-points): from 70 s (bands at 131 k-points) to 5.3 min (bands at 132 k-points) on 16 vCPUs (Intel Xeon), summing to 11 min.", "BoltzTraP2, band interpolation and Boltzmann transport, 3 runs (14 atoms, 10 bands): from 13 s to 14 s (both of those: 863 irreducible k-points) on 4 vCPUs (AMD EPYC), summing to 40 s.", "BoltzTraP2, band interpolation and search for valleys (14 atoms, 10 bands, 342 irreducible k-points): 4 s on 4 vCPUs (AMD EPYC).", "Together these used 4.2 vCPU-hours."]}}